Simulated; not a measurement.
{"formula": "Cu4AgAu3", "space_group": "I4/mmm", "property": "electric field gradients and quadrupole couplings", "method": {"name": "r²SCAN", "program": "dft", "known_error": "These runs use's own PAW data, which differ from the ground state's."}, "notes": ["The gradients are for atoms at rest. Vzz is the tensor's principal value of largest size. A coupling is the size of eQVzz/h, for the isotope's tabulated quadrupole moment Q (Stone, IAEA, INDC(NDS)-0833, 2021). A site's number counts its element's sites in the structure's order.", "Spin–orbit coupling is left out, which can move the gradients at and beside Au. In our tests it moved some heavy elements' by next to nothing, and Bi's in Bi₂Se₃ by over half."], "caution": "Some of these results are doubtful; see the notes after them.", "structure": {"cell": {"a": 4.045, "c": 14.166}, "sites": [["Cu", "8g", 0, 0.5, 0.1251], ["Ag", "2a", 0, 0, 0], ["Au", "2b", 0, 0, 0.5], ["Au", "4e", 0, 0, 0.2497]], "relaxed_in": "r²SCAN", "starting_structure": "a calculated one from the Alexandria database"}, "values": {"sites": {"Cu": {"Vzz_1e21_V_per_m2": 0.77, "asymmetry": 0.8, "isotope": "63Cu", "quadrupole_coupling_size_MHz": 4.11, "highest_NQR_line_MHz": 2.27}, "Ag": {"Vzz_1e21_V_per_m2": 3.47, "asymmetry": 0.0}, "Au1": {"Vzz_1e21_V_per_m2": 3.04, "asymmetry": 0.0, "Vzz_axis": "along c", "isotope": "197Au", "quadrupole_coupling_size_MHz": 40.2, "highest_NQR_line_MHz": 20.1}, "Au2": {"Vzz_1e21_V_per_m2": 5.34, "asymmetry": 0.0, "Vzz_axis": "along c", "isotope": "197Au", "quadrupole_coupling_size_MHz": 70.6, "highest_NQR_line_MHz": 35.3}}}, "ground_state": {"method": "r²SCAN", "program": "dft", "energy_above_hull_meV_per_atom": 32, "magnetic_order": "none"}, "notes_on_the_results": {"notes": ["At Au1, a coarser mesh of k-points changes the gradient by 5%.", "At Au2, a coarser mesh of k-points changes the gradient by 5%.", "By Löwdin's projections in the DFT code, Au1's d orbitals hold 9.77 electrons, and dxy + dx²−y² − (dxz + dyz)/2 − dz² is −0.01, with z along the axis of Vzz; Au2's d orbitals hold 9.76 electrons, and dxy + dx²−y² − (dxz + dyz)/2 − dz² is −0.01, with z along the axis of Vzz. These counts move charge from anions to cations, so they compare only between sites with like neighbours, and to about 0.03 electron. A positive imbalance makes Vzz more positive, but uneven p orbitals, which aren't counted, often outweigh it.", "The gradient at Au1 and Au2 is less sure than the known error says. Those of linear gold(I) were 11 to 38% too small, and those of square-planar gold(III) up to 1.9 mm/s off, most of all where the measured one is near zero.", "At Cu and Ag, a coarser mesh of k-points may change the gradient by up to a quarter, or by 0.04 × 10²¹ V/m² where it is small.", "Where the asymmetry is near 1, Vzz's sign and axis say little."]}, "run_times": {"this_property": ["r²SCAN single point with electric field gradients (8 atoms, 3,200 k-points): 40 s on 4 vCPUs (Intel Xeon).", "r²SCAN single point with electric field gradients on a coarser k-mesh as a check (8 atoms, 1,728 k-points): 24 s on 4 vCPUs (Intel Xeon).", "r²SCAN single point (8 atoms, 800 k-points): 21 s on 4 vCPUs (AMD EPYC).", "Together these used 5.7 vCPU-minutes."]}}